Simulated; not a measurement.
{"formula": "BaNb2O6", "space_group": "Pbam", "property": "point defect", "of": {"defect": "N on O's site", "site": ["O", "4h", 0.1136, 0.8048, 0.5]}, "method": {"name": "HSE06 supercell at one k-point, with the atoms held where r²SCAN left them after a search in PBEsol, and corrected for its size", "program": "VASP 6.6.1, with our DFT code for the band gap and the permittivities, and pydefect 0.10.1 for the correction", "known_error": "Only two deep acceptors' levels were checked, which were 0.06 and 0.13 eV deeper than measured."}, "notes": ["VASP then ran HSE06 on six of the defect's structures and on the perfect cell, with the atoms held. Those are the states that were stable in r²SCAN or might become so, and the hybrid hasn't tested any other charge. The valence-band top is the perfect cell's highest level, moved by r²SCAN's step from its k-point to the true top, and the gap of 4.1 eV is HSE06's by our DFT code.", "Only the nearest neighbours are listed, so longer bonds may be left out.", "In such a compound of Nb, HSE06's gap may be too wide as well as too narrow, and the levels' depths err with it.", "The remaining notes are on the crystal's structure and ground state.", "A measured crystal that otherwise matches it is reported with a distortion to a lower symmetry, which the calculated one lacks.", "In a wide-gap oxide of Ti, V, Nb, Ta, Mo or W, the gap in r²SCAN is typically 0 to 15% below the measured edge of absorption, by our tests."], "caution": "Some of these results are doubtful; see the notes after them.", "structure": {"cell": {"a": 6.13, "b": 10.47, "c": 3.897}, "sites": [["Ba", "2a", 0, 0, 0], ["Nb", "4h", 0.0447, 0.3483, 0.5], ["O", "4g", 0.0925, 0.3483, 0], ["O", "4h", 0.1136, 0.8048, 0.5], ["O", "4h", 0.1955, 0.5397, 0.5]], "relaxed_in": "r²SCAN", "starting_structure": "a measured one from the Crystallography Open Database"}, "values": {"host_band_gap_eV": 4.08, "stable_charges": null, "transition_levels": [{"charges": "+3/+2", "above_valence_band_eV": 1.5, "below_conduction_band_eV": 2.58}, {"charges": "+2/-1", "above_valence_band_eV": null, "below_conduction_band_eV": null}]}, "ground_state": {"method": "r²SCAN", "program": "our DFT code", "energy_above_hull_meV_per_atom": 0, "magnetic_order": "none"}, "notes_on_the_results": {"notes": ["Charges from +3 to −1 were calculated, in a supercell of 72 atoms whose images lie 9.9 Å apart. There, at one mean-value k-point, away from Γ, VASP relaxed 17 defect structures with PBEsol, and then, with r²SCAN, the best at each charge that the defect held. A relaxation stops, often at its first step in the second functional, once it is predicted to gain under 4 meV more in the first or 8 meV in the second, and that gain is counted. One that runs out of steps may have up to 50 meV left. The size correction (after Kumagai and Oba) uses a static permittivity of 17 to over 200 by axis. Of three sites it is on the one that is lowest at a charge of −1, by 0.06 and 0.07 eV in PBEsol. Its other charges were started only there, and on another site its levels may differ.", "The study in r²SCAN has these doubts. The closed shell at a charge of +1 came out unstable beside a stable open one, from whose structure it wasn't started. So a lower form or spin of it may have been missed, and its energy and levels aren't settled. That charge may be the lowest in mid-gap, so the energy there isn't settled. The hybrid ran only on its structures, so a level beside a charge of +1 isn't settled here either.", "As the Fermi level rises through the gap, the defect's charge seems to go from +3 to +2, then −1. (+3/+2) lies 1.50 eV above the valence-band top and 2.58 eV below the conduction-band bottom. (+2/−1) isn't settled, and came out 1.79 eV above the valence-band top and 2.29 eV below the conduction-band bottom. It takes more than one electron at once (negative U), and there the charge +1 lies 0.19 eV higher and 0 lies 0.19 eV higher.", "Counting from the valence-band top, the study from r²SCAN's energies, in the same gap, has (+3/+2) at 1.42 eV; (+2/−1) at 1.72 eV. Not all of that study's levels are settled.", "At a charge of −1, it has 2 Nb at 1.85 to 2.05 Å, where O had 2 Nb at 1.87 to 2.14 Å. At a charge of +2, with one unpaired electron and 80% of the atoms' spin on one N and one O, it has 1 O at 1.31 Å and 1 Nb at 2.05 Å, where O had 2 Nb at 1.87 to 2.14 Å, and lies 1.2 Å off the site. At a charge of +3, it has 1 O at 1.24 Å, where O had 2 Nb at 1.87 to 2.14 Å, and lies 1.1 Å off the site, and one O atom has moved 0.8 Å towards the defect's site.", "At a charge of +3, HSE06 leaves a force of 0.8 eV/Å, net of any in the perfect cell, on an atom, so that state might gain up to some tenths of an eV by relaxing.", "The remaining notes are on the crystal's structure and ground state.", "The crystal's relaxation began in space group P2_1/c with 18 atoms in the primitive cell, and ended within 0.03 Å of the higher symmetry of space group Pbam."]}, "run_times": {"this_property": ["Our DFT code, r²SCAN single point (18 atoms, 36 k-points): 12 s on 4 vCPUs (AMD EPYC).", "Our DFT code, r²SCAN single point (18 atoms, 150 k-points): 9 s on 16 vCPUs (AMD EPYC).", "Our DFT code, HSE06 single point with band energies (18 atoms, 30 k-points, bands at 3 k-points): 81 s on 16 vCPUs (Intel Xeon).", "Our DFT code, r²SCAN single point with band energies (18 atoms, 84 k-points, bands at 4 k-points): 15 s on 4 vCPUs (AMD EPYC).", "Our DFT code, r²SCAN DFPT Γ-point phonons, permittivity and Born charges with their ground state (18 atoms, 36 k-points, 36-point k-mesh for the density and further k-points of its own for the field's response): 37 s on 16 vCPUs (AMD EPYC).", "Our DFT code, r²SCAN DFPT Γ-point phonons with their ground state (18 atoms, 150 k-points): 2.1 min on 16 vCPUs (Intel Xeon).", "pydefect, finite-size charge corrections, 29 runs: 2 to 4 s each on 4 vCPUs, summing to 81 s.", "Its runs, timed or not, include those on the perfect crystal, and the semilocal search for the defect's structures."]}}